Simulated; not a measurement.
{"property": "hyperfine couplings of a paramagnetic defect, as ESR and ENDOR would see them", "host": "bixbyite Y₂O₃", "formula": "Y2O3", "defect": "an interstitial O", "symbol": "O_i", "charge": -1, "spin_S": "1/2", "method": "Every coupling is calculated by DFT, and not measured, in the plane-wave PAW program VASP 6.6.1 (a patched build), with the tensors as in Szász, Hornos, Marsman and Gali (Phys. Rev. B 88, 075202). Each is under its method's name: the screened hybrid HSE06; DD-PBE0, an unscreened hybrid with a share of 1/ε∞ = 0.267 of exact exchange (with ε∞ from r²SCAN in our DFT code); the meta-GGA r²SCAN; or the GGA PBEsol. With less exact exchange a trapped carrier tends to spread further. The cell has 160 sites, on r²SCAN's lattice from our DFT code, with the Γ point alone, a cutoff of 400 eV and the PAW files O and Y_sv. The starting structure and the spin came from an earlier search over sites, shapes and spins, in r²SCAN and HSE06 in our DFT code. HSE06 relaxed it at that spin, aiming at forces under 0.05 eV/Å. Each method was then made self-consistent at that one structure and spin, from HSE06's orbitals. The contact term includes VASP's perturbative term for the core's polarisation at O, which VASP finds with a GGA's potential in every method. It leaves out the frozen core's polarisation at Y. The calculation is scalar-relativistic, with no spin–orbit coupling, and so has no g shift and no orbital term. It has no vibrations either. Nuclear spins, moments and abundances are from EasySpin's table, after Stone (IAEA INDC(NDS)-0658 and 0650).", "lab_check": "For nuclei other than transition-metal guests' own, the method passed its check against 73 measured couplings of 45 centres: HSE06's median error in a coupling's size was 7%, with 65 within 30%. DD-PBE0's was 7%, r²SCAN's 10% and PBEsol's 19%. HSE06's median error in 16 measured quadrupole couplings' sizes was 8%, and 58 of 71 centres had the point group of their source's model. Signs weren't checked, and many of the measured values were read from abstracts or from others' tables. Another 8 measured centres have no finished calculation.", "known_error": "In tests in HSE06 on a few centres, the largest coupling of the atom with the most spin changed by up to 7% in a cell twice as large (5 centres, in SiC, AlN, Si₃N₄ and HfO₂), by up to 3% with a higher cutoff and finer grids (9 centres), and by under 1% when relaxed further (10). In the first two of those tests, weaker couplings changed by up to 11% and 6%. All of those were at the Γ point. For five more centres in smaller cells of InGaZnO₄, In₂O₃ and ZnO, three of them at a mean-value point, the higher cutoff and finer grids changed none by over 4%. In narrower gaps the spin reaches further, and the errors are larger: for Se⁺ in Si, in PBEsol, 512 sites on a mesh changed the nearest Si's coupling by about 20%, and a weaker one by over a factor of two. Each PAW file was tested on a few small radicals or free ions, against all-electron X2C in PySCF in the same functional, with the coupling's operator by our own code. Each isotope below has VASP's error in a for the worst test with s-like spin, and for the worst with pure p or d spin, whose a comes from polarisation alone, where there was such a test. Those errors are percentages of the all-electron HSE06 value, and a positive one lies on the side away from zero. With p or d spin, much of r²SCAN's and PBEsol's difference from HSE06 in a is this error in the core's treatment, so b and the atoms' spins compare the functionals more fairly. The field gradients weren't tested in that way. Quadrupole couplings of B, Zn, Ga, Ge and In may be somewhat off. Searching 61 defects again, with three times the random moves, found a lower state at 7 of their 183 stable charges (4%).", "definitions": "Couplings are for H = S·A·I, with the state's whole spin S, and include the sign of the isotope's magnetic moment. The isotropic part a is the contact term. The axial part b is half of the dipolar principal value of largest size, so an axial tensor has a + 2b along its axis and a − b across it. At g = 2, 28.0 MHz splits a line by 1 mT. Vzz is the electric field gradient's principal value of largest size, and η is |Vxx − Vyy|/|Vzz|. In the methods other than HSE06, b and Vzz are from the principal values whose axes lie nearest to HSE06's. An atom's spin is the net spin, in electrons, of all the space that is nearer to it than to any other atom, so a vacancy's is shared among its neighbours. The parts by angular momentum are those within its PAW sphere, which misses much of a diffuse orbital and can take in some of a neighbour's. Places are in Å from the defect's middle. They and the axes are in the Cartesian frame of the primitive cell below. A small v is a vacancy.", "notes": ["In the search this charge was never the lowest, at any Fermi level in the gap, so it would be seen only out of equilibrium, as after light or irradiation."], "structure_in_HSE06": {"in_words": "One O lies between the sites, with 4 Y at 2.26 to 2.46 Å and 6 O at 2.29 to 2.71 Å.", "atoms_as_element_x_y_z_spin": ["O 0.00 0.00 0.00 0.67", "Y -0.92 -1.56 1.36 -0.01", "Y -1.29 1.41 -1.23 -0.01", "O -2.25 0.07 0.42 0.26", "Y 1.45 1.34 1.30 0.00", "Y 1.51 -1.15 -1.56 0.00", "O 0.10 0.02 2.64 0.00", "O 0.67 -2.56 0.00 0.01", "O 0.23 0.47 -2.60 0.01", "O 0.22 2.67 -0.13 0.00", "O 2.71 -0.07 0.00 0.04"]}, "spin_on_all_atoms_by_element": {"HSE06": {"O": 1.01, "Y": -0.01}, "DD-PBE0": {"O": 1.01, "Y": -0.01}, "r²SCAN": {"O": 1.01, "Y": -0.01}, "PBEsol": {"O": 1.0, "Y": 0.0}}, "isotopes": {"¹⁷O": {"I": "5/2", "γ/2π_MHz/T": -5.774, "Q_barn": -0.0256, "natural_abundance_percent": 0.038, "tests_on_radicals": {"with s-like spin": {"all_electron_a_in_HSE06_MHz": -275, "VASP's_error_percent": {"HSE06": 3, "r²SCAN": 15, "PBEsol": 6}}, "with pure p spin": {"all_electron_a_in_HSE06_MHz": -58.8, "VASP's_error_percent": {"HSE06": 5, "r²SCAN": 69, "PBEsol": 19}}, "VASP's_error_in_b_in_HSE06_percent": 2}}, "⁸⁹Y": {"I": "1/2", "γ/2π_MHz/T": -2.095, "natural_abundance_percent": 100.0, "tests_on_radicals": {"with pure d spin": "none", "with s-like spin": {"all_electron_a_in_HSE06_MHz": -782, "VASP's_error_percent": {"HSE06": 3, "r²SCAN": 4, "PBEsol": 3}}, "VASP's_error_in_b_in_HSE06_percent": 8}}}, "about_the_shells": "No symmetry was imposed on the runs. The approximate point group has those of the crystal's operations that keep the nearby atoms within 0.07 Å (0.2 Å in a flexible network, if its bonds match), and the main spins and their couplings within 15%, in HSE06 or on a mesh if one was run. Spins and tensors are averaged over it, since the supercell and its k-point often have less symmetry than the defect. Where they split like nuclei by more than that, the group found is too low. A shell is the nuclei of one element that lie about as far from the defect's middle and whose principal values match within about 5% of the largest, by symmetry or by chance. Its values are their mean, and its place, neighbours and axis are those of one of them. Only the defect's own atoms, those with the most spin and the most strongly coupled are given, and none that lies nearly as close to the defect's image in the next cell. The values are for one frozen structure, whose spin can be gathered on fewer atoms than ESR finds. A real centre that hops or tunnels between like distortions shows their average, and one on another of the host's sites may differ.", "approximate_point_group": "C1", "shells": [{"nucleus": "¹⁷O", "count": 1, "role": "the defect's own and the one with the most spin in HSE06", "place_Å": "0.00 0.00 0.00", "neighbours": "4 Y at 2.26 to 2.46 Å and 1 O at 2.29 Å", "spin_on_each_atom": {"HSE06": 0.668, "DD-PBE0": 0.679, "r²SCAN": 0.615, "PBEsol": 0.536}, "spin_in_its_sphere_in_HSE06": {"s": 0.01, "p": 0.556}, "isotropic_a_MHz": {"HSE06": -45.6, "DD-PBE0": -46.1, "r²SCAN": -80.6, "PBEsol": -28.4}, "core's_part_of_a_in_HSE06_MHz": 88.2, "axial_b_MHz": {"HSE06": -103, "DD-PBE0": -105, "r²SCAN": -96.1, "PBEsol": -81.4}, "principal_values_in_HSE06_MHz": [-252, 58.4, 57.1], "axis_of_b_in_HSE06": "0.95 -0.13 -0.28", "quadrupole_coupling_eQVzz/h_MHz": {"HSE06": -12.7, "DD-PBE0": -12.9, "r²SCAN": -11.5, "PBEsol": -9.69}, "η_in_HSE06": 0.08}, {"nucleus": "¹⁷O", "count": 1, "place_Å": "-2.25 0.07 0.42", "from_the_nearest_atom_with_the_most_spin_Å": 2.29, "neighbours": "4 Y at 2.24 to 2.34 Å and 1 O at 2.29 Å", "spin_on_each_atom": {"HSE06": 0.261, "DD-PBE0": 0.255, "r²SCAN": 0.274, "PBEsol": 0.286}, "spin_in_its_sphere_in_HSE06": {"s": 0.009, "p": 0.227}, "isotropic_a_MHz": {"HSE06": -55.7, "DD-PBE0": -56.5, "r²SCAN": -64.3, "PBEsol": -38.5}, "core's_part_of_a_in_HSE06_MHz": 36.7, "axial_b_MHz": {"HSE06": -42.8, "DD-PBE0": -42.0, "r²SCAN": -44.2, "PBEsol": -44.0}, "principal_values_in_HSE06_MHz": [-141, -13.2, -12.7], "axis_of_b_in_HSE06": "0.99 0.03 -0.14", "quadrupole_coupling_eQVzz/h_MHz": {"HSE06": -3.86, "DD-PBE0": -3.76, "r²SCAN": -3.93, "PBEsol": -4.07}, "η_in_HSE06": 0.34}, {"nucleus": "¹⁷O", "count": 1, "place_Å": "2.71 -0.07 0.00", "from_the_nearest_atom_with_the_most_spin_Å": 2.71, "neighbours": "4 Y at 2.23 to 2.30 Å", "spin_on_each_atom": {"HSE06": 0.043, "DD-PBE0": 0.041, "r²SCAN": 0.054, "PBEsol": 0.067}, "spin_in_its_sphere_in_HSE06": {"s": 0.001, "p": 0.039}, "isotropic_a_MHz": {"HSE06": -9.58, "DD-PBE0": -9.66, "r²SCAN": -12.2, "PBEsol": -7.13}, "core's_part_of_a_in_HSE06_MHz": 6.35, "axial_b_MHz": {"HSE06": -7.68, "DD-PBE0": -7.46, "r²SCAN": -9.29, "PBEsol": -10.5}, "principal_values_in_HSE06_MHz": [-24.9, -1.94, -1.87], "axis_of_b_in_HSE06": "1.00 -0.04 -0.03", "quadrupole_coupling_eQVzz/h_MHz": {"HSE06": -0.81, "DD-PBE0": -0.8, "r²SCAN": -0.9, "PBEsol": -0.95}, "η_in_HSE06": 0.49}, {"nucleus": "⁸⁹Y", "count": 2, "place_Å": "-0.92 -1.56 1.36", "from_the_nearest_atom_with_the_most_spin_Å": 2.26, "neighbours": "7 O at 2.26 to 2.38 Å", "spin_on_each_atom": {"HSE06": -0.007, "DD-PBE0": -0.007, "r²SCAN": -0.007, "PBEsol": -0.005}, "spin_in_its_sphere_in_HSE06": {"s": -0.002, "p": -0.003, "d": -0.009, "f": 0.001}, "isotropic_a_MHz": {"HSE06": 7.44, "DD-PBE0": 7.51, "r²SCAN": 6.16, "PBEsol": 5.34}, "axial_b_MHz": {"HSE06": -0.62, "DD-PBE0": -0.62, "r²SCAN": -0.65, "PBEsol": -0.71}, "principal_values_in_HSE06_MHz": [8.27, 7.86, 6.2], "axis_of_b_in_HSE06": "0.77 0.33 -0.54"}, {"nucleus": "⁸⁹Y", "count": 1, "place_Å": "-3.68 1.47 1.42", "from_the_nearest_atom_with_the_most_spin_Å": 4.21, "neighbours": "6 O at 2.24 to 2.30 Å", "spin_on_each_atom": {"HSE06": 0.003, "DD-PBE0": 0.003, "r²SCAN": 0.004, "PBEsol": 0.005}, "spin_in_its_sphere_in_HSE06": {"p": 0.005, "d": 0.003, "f": 0.002}, "isotropic_a_MHz": {"HSE06": -3.33, "DD-PBE0": -3.37, "r²SCAN": -3.52, "PBEsol": -2.77}, "axial_b_MHz": {"HSE06": -1.34, "DD-PBE0": -1.29, "r²SCAN": -1.51, "PBEsol": -1.69}, "principal_values_in_HSE06_MHz": [-6.01, -2.01, -1.98], "axis_of_b_in_HSE06": "-0.53 0.72 0.44"}, {"nucleus": "⁸⁹Y", "count": 1, "place_Å": "1.51 -1.15 -1.56", "from_the_nearest_atom_with_the_most_spin_Å": 2.46, "neighbours": "7 O at 2.25 to 2.46 Å", "spin_on_each_atom": {"HSE06": 0.005, "DD-PBE0": 0.005, "r²SCAN": 0.004, "PBEsol": 0.005}, "spin_in_its_sphere_in_HSE06": {"p": 0.005, "d": 0.004, "f": 0.003}, "isotropic_a_MHz": {"HSE06": -0.43, "DD-PBE0": -0.68, "r²SCAN": 0.41, "PBEsol": 1.5}, "axial_b_MHz": {"HSE06": -1.61, "DD-PBE0": -1.65, "r²SCAN": -1.57, "PBEsol": -1.34}, "principal_values_in_HSE06_MHz": [-3.66, 1.22, 1.14], "axis_of_b_in_HSE06": "0.70 -0.47 -0.54"}, {"nucleus": "⁸⁹Y", "count": 1, "place_Å": "1.45 1.34 1.30", "from_the_nearest_atom_with_the_most_spin_Å": 2.36, "neighbours": "7 O at 2.29 to 2.40 Å", "spin_on_each_atom": {"HSE06": -0.003, "DD-PBE0": -0.003, "r²SCAN": -0.004, "PBEsol": -0.003}, "spin_in_its_sphere_in_HSE06": {"s": -0.001, "p": -0.001, "d": -0.004, "f": 0.001}, "isotropic_a_MHz": {"HSE06": 3.05, "DD-PBE0": 3.03, "r²SCAN": 3.34, "PBEsol": 3.14}, "axial_b_MHz": {"HSE06": -0.41, "DD-PBE0": -0.41, "r²SCAN": -0.34, "PBEsol": -0.34}, "principal_values_in_HSE06_MHz": [3.53, 3.39, 2.23], "axis_of_b_in_HSE06": "0.66 0.49 0.57"}, {"nucleus": "⁸⁹Y", "count": 1, "place_Å": "-3.66 -1.21 -0.90", "from_the_nearest_atom_with_the_most_spin_Å": 3.96, "neighbours": "6 O at 2.24 to 2.32 Å", "spin_on_each_atom": {"HSE06": 0.001, "DD-PBE0": 0.001, "r²SCAN": 0.001, "PBEsol": 0.002}, "spin_in_its_sphere_in_HSE06": {"p": 0.002, "f": 0.001}, "isotropic_a_MHz": {"HSE06": -0.88, "DD-PBE0": -0.91, "r²SCAN": -0.88, "PBEsol": -0.46}, "axial_b_MHz": {"HSE06": -0.7, "DD-PBE0": -0.68, "r²SCAN": -0.82, "PBEsol": -0.93}, "principal_values_in_HSE06_MHz": [-2.28, -0.2, -0.15], "axis_of_b_in_HSE06": "0.51 0.47 0.72"}], "agreement_between_methods": {"about": "Each is against HSE06. The overlap is 1 − Σ|s − s′|/Σ(|s| + |s′|) over all atoms, and is 1 where their spins are the same. The counts and the mean are over the shells above that have a principal value of 5 MHz or more in HSE06, and the mean is of the changes' sizes, in the principal value whose axis lies nearest to that of HSE06's largest. DD-PBE0 has nearly HSE06's share of exact exchange in this host, so their agreement is little test.", "DD-PBE0": {"overlap_of_the_atoms'_spins": 0.99, "shells_with_the_same_sign_of_a": "5 of 5", "same_strongest_shell": true, "mean_change_in_the_largest_principal_value_percent": 1}, "r²SCAN": {"overlap_of_the_atoms'_spins": 0.95, "shells_with_the_same_sign_of_a": "5 of 5", "same_strongest_shell": true, "mean_change_in_the_largest_principal_value_percent": 13}, "PBEsol": {"overlap_of_the_atoms'_spins": 0.87, "shells_with_the_same_sign_of_a": "5 of 5", "same_strongest_shell": true, "mean_change_in_the_largest_principal_value_percent": 15}}, "host_crystal": {"space_group": "Ia-3", "primitive_cell_Å": ["5.3045 5.3045 5.3045", "5.3045 -5.3045 -5.3045", "-5.3045 5.3045 -5.3045"], "supercell_matrix": [[-1, 1, 0], [0, -1, 1], [1, 2, 1]], "nearest_image_Å": 15}, "run_times": ["a rough start in PBEsol or PBEsol+U, an HSE06 relaxation, and the couplings in HSE06 and then in the three other methods, in VASP (161 atoms): 5,092 s on 32 vCPUs (AMD EPYC)."]}